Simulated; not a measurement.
{"material": "amorphous Ge₃₀Sb₁₀Se₆₀", "family": "selector and phase-change alloys", "design": {"base": "Se", "second": "Sb", "second_percent": 10, "third": "Ge", "third_percent": 30, "fourth": null, "fourth_percent": 0}, "nominal_atomic_percent": {"Ge": 30.0, "Sb": 10.0, "Se": 60.0}, "method": "One cell of this glass, which learned potentials quenched from the melt and DFT then relaxed. One cell's values scatter about the glass's. The melts were cooled under a load, which was chosen to bring six trial glasses near their measured densities. So fast a quench leaves more disorder than a real glass has, and the composition may really crystallise or unmix. VASP then calculated the cells in r²SCAN+rVV10 at one k-point, without spin. A cell counts as relaxed if no force is over 0.15 eV/Å. A learned potential proposes how the ions follow a strain or a field, and directions in which it slides are pinned. That can leave one cell's modulus a fifth too high. The moduli are Voigt's averages, an upper bound. Neighbours are counted within 0.4 Å of the sum of their covalent radii but not across four-membered rings, and their means are over the atoms. The mean bond length averages each kind of bond's median. The formation energy is from the elements' crystals and molecules, whose runs had their own cutoff and k-meshes, with no correction. The electrons' responses are plain r²SCAN's. The spectrum is of independent electrons on a finer mesh, with the empty bands raised by HSE06's shift. Tauc's line is fitted where α is 100,000 to 400,000 per cm. The index is at 1550 nm, from that spectrum alone. The index leaves out the defects' absorption, below the Tauc gap or under 0.25 eV in r²SCAN. A nearly gapless cell's index can be a fifth from the others'.", "check_against_measurements": {"summary": "Against measurements on chalcogenide films and glasses, this method's mean error, and its root-mean-square error in a change, were: density 3% low and 4% (32 cases, and 1 with no value); Young's modulus 14% low and 20% (32 cases); index 7% high and 11% (18 cases); dielectric constant κ 4% high and 24% (8 cases, and 2 with no value); Tauc gap 22% low and 29% (27 cases). Over amorphous materials of all sorts, they were 1% high and 2% for 50 bond lengths, and 1% high and 13% for 53 coordination numbers. Between like materials the Tauc gap did no better than predicting no change. There were too few cases to judge dielectric constant κ. No formation energy or thermal conductivity was compared.", "properties": {"density": {"bar": "met", "least_change_taken_as_resolved": "10%"}, "Young's modulus": {"bar": "missed, with an error in a change of 20%, against a bar of 13% and 44% for predicting no change", "least_change_taken_as_resolved": "22%"}, "refractive index": {"bar": "missed, with an error in a change of 11%, against a bar of 3.5% and 22% for predicting no change", "least_change_taken_as_resolved": "13%"}, "mean bond length": {"bar": "missed, with an error in a change of 2.7% among films, against a bar of 2% and 22% for predicting no change", "least_change_taken_as_resolved": "4%"}, "mean coordination number": {"bar": "missed, with an error in a change of 13% (15% among films), against a bar of 10% and 69% for predicting no change", "least_change_taken_as_resolved": "17%"}}, "failed": {"Tauc gap, between like materials": "an error in a change of 29%, against a bar of 9% and 24% for predicting no change"}}, "atoms_in_the_cell": {"Ge": 30, "Sb": 10, "Se": 60}, "density_g_per_cm3": 4.558, "youngs_modulus_gpa": 20.128, "mean_coordination": 2.66, "mean_bond_length_angstrom": 2.471, "formation_energy_ev_per_atom": -0.173, "refractive_index": 2.984, "tauc_gap_ev": 1.244, "bulk_modulus_gpa": 17.269, "shear_modulus_gpa": 7.708, "hse06_gap_between_levels_at_gamma_ev": 1.118, "failures": ["It gave no response to a field. Its ε∞ was very uneven or far too large, as a level in the gap can make it, and is left out."], "structure_from_the_learned_potential": {"cubic_cell_side_angstrom": 14.288, "positions_angstrom": {"Ge": [[1.156, 2.469, 9.808], [10.899, 2.711, 1.623], [12.263, 2.602, 3.864], [0.724, 8.337, 13.706], [5.579, 8.228, 5.542], [1.82, 13.998, 6.815], [7.575, 4.129, 9.471], [1.618, 11.045, 2.094], [2.659, 10.622, 5.225], [1.517, 7.586, 3.816], [7.146, 12.113, 13.266], [7.695, 7.386, 2.952], [1.228, 12.001, 12.611], [12.921, 1.011, 7.845], [4.317, 3.918, 11.238], [10.349, 6.152, 0.763], [4.147, 2.618, 6.277], [12.07, 13.842, 2.414], [8.561, 11.946, 8.459], [8.824, 14.16, 1.264], [11.219, 3.801, 7.168], [13.478, 11.132, 0.953], [1.608, 6.206, 10.65], [14.167, 4.658, 4.118], [7.127, 5.257, 5.838], [7.726, 1.905, 4.315], [8.307, 8.921, 13.994], [2.251, 3.779, 1.709], [4.485, 10.211, 13.631], [7.748, 5.794, 12.628]], "Sb": [[5.416, 3.577, 0.89], [9.884, 0.614, 10.231], [12.124, 7.2, 5.889], [6.189, 10.736, 6.575], [5.123, 13.618, 5.069], [14.176, 9.816, 9.489], [0.813, 0.976, 0.377], [10.668, 9.048, 8.847], [11.898, 7.804, 2.33], [4.1, 13.824, 12.128]], "Se": [[13.471, 1.202, 10.188], [0.412, 6.192, 12.739], [9.898, 7.385, 13.013], [6.239, 0.361, 2.999], [4.048, 11.274, 3.493], [2.023, 13.139, 10.718], [1.569, 9.737, 11.911], [2.776, 0.673, 4.833], [1.58, 7.943, 9.001], [8.209, 5.472, 1.669], [2.317, 8.756, 1.121], [12.351, 8.586, 10.782], [13.293, 12.439, 13.154], [3.55, 5.281, 0.411], [10.925, 0.429, 4.239], [12.683, 8.967, 14.241], [0.322, 6.445, 5.872], [0.062, 3.404, 0.892], [5.503, 11.675, 11.537], [10.582, 0.665, 7.696], [2.768, 1.205, 8.458], [2.9, 12.584, 14.239], [5.38, 7.64, 3.201], [9.041, 10.785, 12.759], [13.843, 13.366, 6.842], [3.238, 8.539, 6.142], [12.557, 9.595, 7.059], [8.38, 3.818, 7.247], [2.364, 2.649, 11.87], [10.804, 4.358, 4.76], [6.272, 7.895, 13.505], [11.45, 11.586, 2.148], [3.966, 6.241, 10.997], [8.888, 9.237, 2.037], [13.724, 2.874, 6.722], [8.479, 2.293, 1.697], [3.283, 1.627, 1.373], [0.506, 10.147, 4.243], [0.17, 14.029, 2.6], [7.621, 13.888, 9.473], [6.083, 11.311, 0.911], [7.21, 10.011, 8.86], [0.742, 4.658, 9.039], [9.251, 3.088, 10.794], [6.045, 1.148, 6.726], [8.565, 7.111, 5.146], [5.462, 6.351, 7.051], [7.694, 0.083, 13.302], [6.007, 3.16, 12.716], [5.412, 3.019, 9.324], [11.37, 0.65, 0.367], [7.479, 6.343, 10.206], [14.071, 6.403, 2.184], [6.103, 3.89, 4.199], [2.79, 11.871, 7.276], [11.564, 6.154, 8.096], [10.668, 11.626, 9.427], [2.36, 4.506, 3.945], [8.455, 11.95, 6.063], [11.178, 4.222, 14.009]]}}, "structure_relaxed_by_dft": {"cubic_cell_side_angstrom": 14.364, "positions_angstrom": {"Ge": [[1.3, 2.543, 9.88], [10.79, 2.692, 1.49], [12.112, 2.476, 3.652], [0.911, 8.461, 13.783], [5.466, 8.367, 5.659], [1.947, 14.182, 6.87], [7.712, 4.106, 9.552], [1.534, 11.489, 2.154], [2.64, 10.828, 5.215], [1.801, 6.837, 3.64], [6.816, 11.994, 13.355], [7.542, 7.365, 2.998], [1.201, 12.178, 12.549], [13.121, 1.1, 7.844], [4.501, 3.97, 11.442], [10.403, 6.316, 1.214], [4.292, 2.707, 6.308], [11.954, 13.898, 2.182], [8.72, 11.881, 8.611], [8.2, 14.143, 1.529], [11.359, 3.873, 7.093], [13.561, 11.296, 0.885], [1.766, 6.266, 10.759], [14.017, 4.402, 4.277], [7.098, 5.366, 5.99], [7.664, 1.963, 4.419], [8.346, 8.953, 14.204], [2.164, 3.679, 1.531], [4.45, 9.669, 13.583], [8.045, 5.748, 12.813]], "Sb": [[5.528, 3.977, 1.185], [10.11, 0.577, 10.156], [12.434, 7.365, 5.784], [6.351, 10.816, 6.616], [5.114, 13.617, 5.166], [14.342, 9.809, 9.635], [0.704, 0.909, 0.237], [10.837, 8.996, 8.853], [12.433, 8.049, 2.372], [4.121, 13.876, 12.038]], "Se": [[13.626, 1.323, 10.196], [0.542, 6.306, 12.839], [10.061, 7.51, 13.383], [6.097, 0.498, 3.046], [4.094, 11.454, 3.511], [1.955, 13.237, 10.619], [1.607, 9.861, 11.923], [2.876, 0.736, 4.849], [1.69, 7.965, 9.066], [7.925, 5.491, 1.606], [2.435, 9.034, 1.117], [12.495, 8.473, 10.792], [13.322, 12.477, 13.08], [3.465, 5.414, 0.547], [10.823, 0.337, 4.075], [12.983, 9.048, 14.304], [0.497, 6.417, 5.82], [14.332, 3.361, 0.723], [5.337, 11.628, 11.485], [10.794, 0.624, 7.632], [2.903, 1.25, 8.559], [2.833, 12.814, 14.15], [5.244, 7.718, 3.347], [8.891, 10.9, 12.988], [14.057, 13.533, 6.851], [3.139, 8.726, 6.173], [12.674, 9.683, 7.074], [8.498, 3.943, 7.297], [2.49, 2.705, 11.952], [10.871, 4.365, 4.679], [6.415, 7.796, 13.495], [11.382, 11.638, 1.848], [4.124, 6.291, 11.085], [8.753, 9.26, 2.196], [13.958, 3.028, 6.785], [8.353, 2.271, 1.661], [3.103, 1.537, 1.176], [0.473, 10.693, 4.298], [14.35, 14.101, 2.5], [7.823, 13.871, 9.572], [5.766, 10.97, 0.837], [7.226, 10.024, 8.922], [0.866, 4.739, 9.147], [9.421, 3.005, 10.792], [6.159, 1.169, 6.748], [8.553, 7.093, 5.144], [5.433, 6.493, 7.204], [7.011, 14.303, 13.64], [6.181, 3.429, 13.019], [5.562, 2.99, 9.524], [11.403, 0.736, 0.187], [7.711, 6.291, 10.351], [14.164, 6.183, 2.143], [5.999, 3.979, 4.387], [3.014, 12.089, 7.27], [11.862, 6.18, 7.943], [10.755, 11.502, 9.7], [2.247, 4.24, 3.886], [8.741, 11.817, 6.197], [11.121, 4.415, 14.227]]}}, "run_times": ["melt and quench on a learned NEP in LAMMPS, and an anneal on PET-MAD-S 1.6, 6 runs (100 atoms): 784 to 917 s each on 4 vCPUs (AMD EPYC, Intel Xeon).", "r²SCAN+rVV10 relaxation in VASP, 6 runs (100 atoms): 1,057 to 1,632 s each on 16 vCPUs (AMD EPYC).", "r²SCAN response to a field in VASP, 4 runs (100 atoms): 1,348 to 2,447 s each on 16 vCPUs (AMD EPYC, Intel Xeon).", "r²SCAN+rVV10 force constants in VASP, 3 runs (100 atoms): 590 to 809 s each on 16 vCPUs (AMD EPYC, Intel Xeon).", "r²SCAN+rVV10 elastic constants in VASP, 6 runs (100 atoms): 814 to 1,536 s each on 16 vCPUs (AMD EPYC, Intel Xeon).", "HSE06 levels in VASP, 4 runs (100 atoms): 140 to 234 s each on 16 vCPUs (AMD EPYC, Intel Xeon).", "r²SCAN optical spectrum in VASP, 4 runs (100 atoms): 343 to 586 s each on 16 vCPUs (AMD EPYC, Intel Xeon).", "r²SCAN+rVV10 force constants in VASP, with no result: 280 s on 16 vCPUs (Intel Xeon)."]}